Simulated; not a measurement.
{"formula": "Sr2ZnGa3", "space_group": "Cm", "property": "orbital make-up of the electronic states", "method": {"name": "r²SCAN, with Löwdin's projections of the states", "program": "our DFT code", "known_error": "In our tests on 61 crystals, our DFT code and VASP agreed within 0.05 eV on a centre and 1 point on a share nine times in ten, but another choice of orbitals often changes a share by 10 to 60% of itself, and typically moves a centre by 0.1 eV, or by 0.3 for an early metal's d and 0.7 for a metal's p."}, "notes": ["Our DFT code projects the states on free atoms' orbitals, made orthogonal by Löwdin's method, and our own script averages over energy, so counts and shares are approximate.", "A shell's centre is the mean energy of the middle 80% of its filled states, over all its element's atoms, and its marks are the means around their 10% and 90% points. Its count includes its share of the bonds, so a formally empty shell has one too.", "In our tests against measurement (in arXiv:1505.05245 and arXiv:2007.11150), r²SCAN put the d states of Zn and Cd 1.6 to 3.2 eV too high.", "Energies are from the Fermi level, and states are counted down to −17 eV. A shell may have gaps between its marks, so its centre is a mean and needn't be a level. Weight in a distant band can pull a mark far out, and the centre too.", "Densities of states are of both spins, and are converged to about 5%, except beside narrow peaks and in dips. Those at the Fermi level are averaged over about 0.1 eV, so beside a steep edge they take in its tail.", "The rest of the states lies in shells that aren't named, such as most elements' outer s, or in no orbital, as between the atoms. Most metals' empty p shells aren't projected on, so their neighbours' counts and shares take in part of that weight.", "The empty d shell of Sr is projected on for the shares, and not for the counts.", "The d shell of Sr is wide enough to take in part of the neighbours' states, so its weight at the Fermi level can be too high."], "structure": {"cell": {"a": 11.015, "b": 4.614, "c": 7.722, "beta": 134.32}, "sites": [["Sr", "2a", 0, 0, 0], ["Sr", "2a", 0.0944, 0, 0.597], ["Zn", "2a", 0.3786, 0, 0.5623], ["Ga", "2a", 0.3874, 0, 0.2034], ["Ga", "2a", 0.7086, 0, 0.0232], ["Ga", "2a", 0.7115, 0, 0.3993]], "relaxed_in": "r²SCAN", "starting_structure": "a guess, made by putting other elements into another crystal's structure, and relaxing or resizing it with learned potentials"}, "values": {"filled_shells": {"Zn 3d": {"electrons_per_atom": 10.0, "centre_eV": -7.23, "lower_mark_eV": -7.4, "upper_mark_eV": -7.0}, "Ga 4s": {"electrons_per_atom": 1.3, "centre_eV": -6.12, "lower_mark_eV": -8.3, "upper_mark_eV": -2.6}, "Ga 4p": {"electrons_per_atom": 2.7, "centre_eV": -2.12, "lower_mark_eV": -6.1, "upper_mark_eV": -0.4}}, "states_at_the_fermi_level_per_eV_per_atom": 0.31, "mean_states_per_eV_per_atom_in_ranges_from_the_fermi_level": {"−1.5 to 0 eV": 0.53, "−0.3 to 0 eV": 0.41, "0 to 0.3 eV": 0.27, "0 to 1.5 eV": 0.37}, "shares_at_the_fermi_level_percent": {"Ga 4p": 53, "Sr 4d": 35, "Ga 4s": 4, "the rest": 9}, "states_at_the_fermi_level_per_eV_per_atom_of_its_element": {"Sr 4d": 0.32, "Zn 3d": 0.009, "Ga 4s": 0.023, "Ga 4p": 0.32}}, "ground_state": {"method": "r²SCAN", "program": "our DFT code", "energy_above_hull_meV_per_atom": 16, "magnetic_order": "none"}, "notes_on_the_results": {"notes": ["Within 1.5 eV of the Fermi level the density of states, per eV and atom and averaged over about 0.1 eV, is highest (0.73) at −1.30 eV. It stays above half of that from −2.03 to −0.08 eV, which reaches beyond those 1.5 eV. Within 1.5 eV of the Fermi level it is lowest (0.16) at +0.55 eV."]}, "run_times": {"this_property": ["Our DFT code, r²SCAN single point with density of states, 2 runs (6 atoms, 9×9×9 k-mesh, 17×17×17 k-mesh for the density of states): 74 s to 1.9 min each on 16 vCPUs (AMD EPYC).", "Of these, the runs added for the analysis of the shells (methods run: r²SCAN) used 30 vCPU-minutes.", "Of these, the runs added for the analysis of the Fermi level (methods run: r²SCAN) used 20 vCPU-minutes.", "A calculation may also rest on runs that weren't added for it."]}}